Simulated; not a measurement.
{"formula": "ZrCuAs2", "space_group": "P4/nmm", "property": "optical response and colour of a metal", "method": {"name": "r²SCAN", "program": "dft", "known_error": "In our tests on 21 metals, its reflectance near 633 nm missed the measured one by 4 percentage points in the median, but by 19 to 28 in copper, TiN and AuAl₂, and in an earlier test by 38 in VN."}, "notes": ["The spectrum is that of independent particles, without local fields or spin–orbit coupling. The free electrons' damping isn't calculated, but taken as 0.1 eV. The transitions between bands are smeared by 0.1 eV, and their lifetimes, which would smooth peaks and dips, are left out.", "A reflectance is a flat surface's at normal incidence, and the colour is that of its mirror reflection in daylight. They and ε are means over polarisations. The film is free-standing and has that mean ε, and the sunlight is AM1.5G. The sphere is far smaller than the wavelength, and a value for a range is a mean over photon energy. The dip is the lowest clear local minimum from 390 to 750 nm, and its place is only rough.", "r²SCAN puts the filled d bands of Cu too high, so any transitions from them begin too low, in a true metal by some tenths of an eV.", "The lowest plasmon is taken as the first energy at which ε₁ rises through zero with an ε₂ under 2, or under 5 if that zero is sharp. The strongest peak of energy loss can lie far higher. Over 8 eV ε₁ often grazes zero, so the plasmon can be many eV wide, and another zero could have counted. Its energy hasn't been tested against measurement."], "values": {"unscreened_plasma_energy_of_free_electrons_eV": 4.44, "least_unscreened_plasma_energy_over_polarisations_eV": 2.48, "polarisation_of_plasmon_and_onset": "across c", "lowest_plasmon_eV": 18.41, "interband_onset_eV": null, "reflectance_percent": {"450 nm": 47, "550 nm": 54, "633 nm": 58, "650 nm": 58}, "permittivity_at_633_nm": {"ε1": 2.8, "ε2": 23}, "dip_in_reflectance": {"wavelength_nm": 430, "reflectance_percent": 45}, "interband_ε2": {"0.5 eV": 32, "0.75 eV": 22, "1 eV": 27, "1.25 eV": 32, "1.5 eV": 28, "2 eV": 23, "3 eV": 16, "5 eV": 10}, "colour_CIELAB": {"L*": 78, "a*": 1, "b*": 7, "C*": 7}, "sunlight_absorbed_by_an_opaque_piece_percent": 44, "daylight_through_a_10_nm_film_percent": 22, "width_of_hyperbolic_range_eV": 0.0, "absorption_of_a_small_sphere_in_water_um2_per_um3": {"400 to 700 nm": 13, "700 to 1350 nm": 4.1}, "mean_interband_ε2_from_800_to_2500_nm": 27}, "structure": {"origin_choice": 2, "cell": {"a": 3.775, "c": 9.51}, "sites": [["Zr", "2c", 0.25, 0.25, 0.2779], ["Cu", "2a", 0.75, 0.25, 0], ["As", "2b", 0.75, 0.25, 0.5], ["As", "2c", 0.25, 0.25, 0.8258]], "relaxed_in": "r²SCAN", "starting_structure": "a calculated one from the Alexandria database"}, "ground_state": {"method": "r²SCAN", "program": "dft", "energy_above_hull_meV_per_atom": 44, "magnetic_order": "none"}, "notes_on_the_results": {"notes": ["The free electrons' plasma energy is 4.44 eV (5.1 across c and 2.5 along c). The plasmon is given for light polarised across c, where the crystal conducts best. That polarisation's ε₁ first rises through zero at 0.89 eV, but with an ε₂ of 33 that is too damped to count as a plasmon. The lowest zero that is sharp, or has little loss, is the plasmon at 18.41 eV.", "Up to 8 eV, the mean ε₂ of the transitions between bands has a local peak of 32 at 1.3 eV. For light polarised across c, the ε₂ of the transitions between bands is already over 1 at 0.3 eV, the lowest energy that is looked at, so no onset is given. A clear window, in which it stays under 1 just above the plasmon, is looked for only where the plasmon lies under 5 eV.", "At 633 nm, by axis, ε is −5.3 + 21i across c and 19 + 27i along c. Depending on the polarisation, it reflects 60% across c and 54% along c, a contrast of 6 points.", "The absorption of a small sphere of it in water has no strong, clear peak between 0.5 and 5 eV, but rises to 49 μm² per μm³ by 5 eV. The sphere's plasmon needs ε₁ near −3.5 and a small ε₂.", "From 3.50 eV to 5.36 eV, ε₁ is negative for one polarisation and positive for another, and that is the widest of several such stretches. But to count as hyperbolic it has to be larger in size than ε₂ in both, and no such range is 0.05 eV wide. Within that stretch it comes nearest at 4.36 eV, where ε is −3.4 + 12i across c and 3.0 + 12i along c."]}, "run_times": {"this_property": ["r²SCAN single point with independent-particle optics (8 atoms, 432 k-points, 113 bands, k·p interpolation between the k-points): 81 s on 4 vCPUs (AMD EPYC)."]}}